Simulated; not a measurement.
{"formula": "InNbS2", "space_group": "P6_3/mmc", "property": "relaxed structure and formation energy", "method": {"name": "r²SCAN", "program": "dft", "known_error": "On compounds other than oxides and halides in our tests, it missed measured formation enthalpies by 0.06 eV per atom and volumes by 1.6% on average. Its competing phases and elements may have used any of our builds. Put on one zero, their energies agreed within 0.13 meV per atom in nine of ten, but about one magnetic run in fifty ended in another state."}, "notes": ["A learned potential took the relaxation's first steps, and DFT finished it. No distortion of lower symmetry was looked for, except any that an order of spins or orbitals brings, so the crystal may be unstable against one.", "The hull is built from a list of measured and predicted phases of these elements, in the same method. Most of those were relaxed by a learned potential and then loosely by DFT, which in a few left the potential's cell as it was.", "In our tests the cohesive energies of 22 transition metals missed by 0.4 eV per atom on average, and a compound carries its elements' errors in proportion.", "The states at the Fermi level are averaged over about 0.1 eV.", "The formation energy is relative to tetragonal In, bcc Nb and orthorhombic S₈."], "values": {"formation_energy_eV_per_atom": -1.002, "energy_above_hull_meV_per_atom": 43, "cohesive_energy_eV_per_atom": 4.69, "band_gap_eV": 0.0, "states_at_fermi_level_per_eV_per_atom": 0.38, "unenhanced_sommerfeld_coefficient_mJ_per_K2_per_mol_of_atoms": 0.9, "density_g_per_cm3": 5.54, "volume_Å3_per_atom": 20.35, "magnetic_order": "none", "dimensions_of_bonding": 3, "is_polar": false, "nearest_neighbours_Å": {"Nb–S": 2.49, "In–S": 3.25}, "neighbours": {"In": "6 S at 3.25 Å and 6 In at 3.36 Å", "Nb": "6 S at 2.49 Å and 6 Nb at 3.36 Å [NbS₆ trigonal prism]", "S": "3 Nb at 2.49 Å and 3 In at 3.25 Å"}, "lowest_mixture_of_other_formulas": [{"formula": "In2Nb3S6", "space_group": "R32", "share_of_atoms": 0.688, "formation_energy_eV_per_atom": -1.112, "structure_is_by_analogy": true}, {"formula": "In2NbS2", "space_group": "R3m", "share_of_atoms": 0.312, "formation_energy_eV_per_atom": -0.841, "structure_is_from": "our own calculations"}], "energy_above_that_mixture_meV_per_atom": 26}, "structure": {"cell": {"a": 3.361, "c": 16.646}, "sites": [["In", "2a", 0, 0, 0], ["Nb", "2b", 0, 0, 0.25], ["S", "4f", "1/3", "2/3", 0.1564]], "relaxed_in": "r²SCAN", "before_relaxation": {"source": "a calculated one from the Open Quantum Materials Database", "space_group": "P6_3/mmc", "cell": {"a": 3.377, "c": 16.442}, "sites": [["In", "2a", 0, 0, 0], ["Nb", "2b", 0, 0, 0.25], ["S", "4f", "1/3", "2/3", 0.1546]]}}, "notes_on_the_results": {"notes": ["Through its 6 S, In shares faces with 2 Nb, edges with 6 In, and corners with 12 Nb. Through its 6 S, Nb shares faces with 2 In, edges with 6 Nb, and corners with 12 In.", "The crystal lies 43 meV per atom above another structure of this formula, one from the Materials Project in space group P-6m2. That structure has a formation energy of −1.045 eV per atom and 20.8 Å³ per atom, and is listed with 4 atoms in its primitive cell. On its own mesh of k-points, that structure's gap is zero in r²SCAN.", "No lower state came from starting with parallel or opposed spins."]}, "run_times": {"relaxation_and_ground_state": ["The learned potential PET-MAD, first guess at the structure, which DFT may not use (8 atoms): 11 s on 4 vCPUs (AMD EPYC).", "r²SCAN single point, 8 runs (8 atoms): from 7 s (432 k-points, light settings) to 17 s (363 k-points, spin-polarised, light settings) on 4 vCPUs (Intel Xeon), summing to 93 s.", "r²SCAN single point, 3 runs (spin-polarised, light settings): from 7 s (16 atoms, 162 k-points) to 30 s (32 atoms, 108 k-points) on 16 vCPUs (Intel Xeon), summing to 49 s.", "r²SCAN relaxation (8 atoms, 363 k-points, 7 steps): 20 s on 4 vCPUs (Intel Xeon).", "r²SCAN relaxation (8 atoms, 675 k-points, 5 steps): 8 s on 16 vCPUs (Intel Xeon).", "r²SCAN single point with band energies (8 atoms, 432 k-points, bands at 135 k-points): 18 s on 4 vCPUs (Intel Xeon).", "Together these used 25 vCPU-minutes."]}}